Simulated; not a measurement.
{"formula": "Sc2Rh3Sn", "space_group": "P-3m1", "property": "optical response and colour of a metal", "method": {"name": "r²SCAN", "program": "dft", "known_error": "In our tests on 21 metals, its reflectance near 633 nm missed the measured one by 4 percentage points in the median, but by 19 to 28 in copper, TiN and AuAl₂, and in an earlier test by 38 in VN."}, "notes": ["The spectrum is that of independent particles, without local fields or spin–orbit coupling. The free electrons' damping isn't calculated, but taken as 0.1 eV. The transitions between bands are smeared by 0.1 eV, and their lifetimes, which would smooth peaks and dips, are left out.", "A reflectance is a flat surface's at normal incidence, and the colour is that of its mirror reflection in daylight. They and ε are means over polarisations. The film is free-standing and has that mean ε, and the sunlight is AM1.5G. The sphere is far smaller than the wavelength, and a value for a range is a mean over photon energy. The dip is the lowest clear local minimum from 390 to 750 nm, and its place is only rough.", "The lowest plasmon is taken as the first energy at which ε₁ rises through zero with an ε₂ under 2, or under 5 if that zero is sharp. The strongest peak of energy loss can lie far higher. Over 8 eV ε₁ often grazes zero, so the plasmon can be many eV wide, and another zero could have counted. Its energy hasn't been tested against measurement."], "structure": {"cell": {"a": 4.531, "c": 5.545}, "sites": [["Sc", "2d", "1/3", "2/3", 0.1761], ["Rh", "1a", 0, 0, 0], ["Rh", "2d", "1/3", "2/3", 0.6813], ["Sn", "1b", 0, 0, 0.5]], "relaxed_in": "r²SCAN", "starting_structure": "a calculated one from the Alexandria database"}, "values": {"unscreened_plasma_energy_of_free_electrons_eV": 3.75, "least_unscreened_plasma_energy_over_polarisations_eV": 3.58, "polarisation_of_plasmon_and_onset": "along c", "lowest_plasmon_eV": 13.49, "interband_onset_eV": null, "reflectance_percent": {"450 nm": 35, "550 nm": 43, "633 nm": 47, "650 nm": 47}, "permittivity_at_633_nm": {"ε1": 0.97, "ε2": 14}, "dip_in_reflectance": {"wavelength_nm": 460, "reflectance_percent": 34}, "interband_ε2": {"0.5 eV": 26, "0.75 eV": 30, "1 eV": 29, "1.25 eV": 29, "1.5 eV": 23, "2 eV": 13, "3 eV": 9.5, "5 eV": 14}, "colour_CIELAB": {"L*": 71, "a*": 1, "b*": 10, "C*": 10}, "sunlight_absorbed_by_an_opaque_piece_percent": 49, "daylight_through_a_10_nm_film_percent": 35, "width_of_hyperbolic_range_eV": 0.0, "absorption_of_a_small_sphere_in_water_um2_per_um3": {"400 to 700 nm": 16, "700 to 1350 nm": 6.0}, "mean_interband_ε2_from_800_to_2500_nm": 28}, "ground_state": {"method": "r²SCAN", "program": "dft", "energy_above_hull_meV_per_atom": 15, "magnetic_order": "none"}, "notes_on_the_results": {"notes": ["The free electrons' plasma energy is 3.75 eV (3.6 across c and 4.1 along c). The plasmon is given for light polarised along c, where the crystal conducts best. That polarisation's ε₁ first rises through zero at 0.76 eV, but with an ε₂ of 34 that is too damped to count as a plasmon. The lowest zero that is sharp, or has little loss, is the plasmon at 13.49 eV.", "Up to 8 eV, the mean ε₂ of the transitions between bands has a local peak of 18 at 4.4 eV. For light polarised along c, the ε₂ of the transitions between bands is already over 1 at 0.3 eV, the lowest energy that is looked at, so no onset is given. A clear window, in which it stays under 1 just above the plasmon, is looked for only where the plasmon lies under 5 eV.", "At 633 nm, by axis, ε is 2.1 + 13i across c and −1.4 + 15i along c. Depending on the polarisation, it reflects 44% across c and 51% along c, a contrast of 7 points.", "Between 0.5 and 5 eV, a small sphere of it in water absorbs with its most prominent peak at 2.44 eV, where its cross-section for each volume is 19 μm² per μm³ and ε is 2.4 + 9.1i. By 5 eV that cross-section has risen further, to 38. The sphere's plasmon needs ε₁ near −3.5 and a small ε₂.", "From 1.77 eV to 2.21 eV, ε₁ is negative for one polarisation and positive for another, and that is the widest of several such stretches. But to count as hyperbolic it has to be larger in size than ε₂ in both, and no such range is 0.05 eV wide. Within that stretch it comes nearest at 2.04 eV, where ε is 3.0 + 13i across c and −1.5 + 14i along c."]}, "run_times": {"this_property": ["r²SCAN single point with independent-particle optics (6 atoms, 800 k-points, 100 bands, k·p interpolation between the k-points): 63 s on 4 vCPUs (AMD EPYC)."]}}